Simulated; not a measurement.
{"formula": "ScPSe3", "space_group": "R-3", "property": "electric field gradients and quadrupole couplings", "method": {"name": "r²SCAN+rVV10", "program": "dft", "known_error": "In our tests on 74 crystals, 83 quadrupole couplings of various elements lay typically 10% from the measured ones, and within 25% four times in five, though small ones can be far off."}, "notes": ["The gradients are for atoms at rest. Vzz is the tensor's principal value of largest size. A coupling is the size of eQVzz/h, for the isotope's tabulated quadrupole moment Q (Stone, IAEA, INDC(NDS)-0833, 2021)."], "caution": "Some of these results are doubtful; see the notes after them.", "structure": {"cell": {"a": 6.507, "c": 19.46}, "sites": [["Sc", "6c", 0, 0, 0.1669], ["P", "6c", 0, 0, 0.442], ["Se", "18f", 0.001, 0.3429, 0.5855]], "relaxed_in": "r²SCAN+rVV10", "starting_structure": "a calculated one from the Open Quantum Materials Database"}, "values": {"sites": {"Sc": {"Vzz_1e21_V_per_m2": -0.21, "asymmetry": 0.0, "Vzz_axis": "along c", "isotope": "45Sc", "quadrupole_coupling_size_MHz": 1.14, "highest_NQR_line_MHz": 0.245}, "P": {"Vzz_1e21_V_per_m2": -3.41, "asymmetry": 0.0}, "Se": {"Vzz_1e21_V_per_m2": 43.0, "asymmetry": 0.06}}}, "ground_state": {"method": "r²SCAN+rVV10", "program": "dft", "energy_above_hull_meV_per_atom": 105, "magnetic_order": "none"}, "notes_on_the_results": {"notes": ["At P and Se, a coarser mesh of k-points may change the gradient by up to a quarter, or by 0.04 × 10²¹ V/m² where it is small."]}, "run_times": {"this_property": ["r²SCAN+rVV10 single point with electric field gradients, 2 runs (10 atoms): 13 s (800 k-points) and 28 s (2,000 k-points) on 16 vCPUs (AMD EPYC)."]}}